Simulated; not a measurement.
{"formula": "BaTb2PdO5", "space_group": "P4/mbm", "property": "phonon spectrum", "method": {"name": "harmonic phonons by finite displacements in r²SCAN", "program": "Our DFT code for the forces and phonopy 4.13 for the interpolation, with our own scripts for the force constants and sums", "known_error": "In our tests of r²SCAN on insulators without moments, the highest optical frequency at Γ, without any longitudinal shift, was typically 1.3% from the measured one (91 crystals) and the entropy at 298 K 1.2% (62), with nine in ten within about 6 and 4%, but one soft polar mode was 30% too low."}, "notes": ["The force constants are from frozen waves at 6 distinct wavevectors, on a superlattice that is at least 11 Å across.", "The LO–TO splitting is from Born charges and ε∞ found by perturbation theory in our DFT code with r²SCAN.", "The sums over the modes are given whether or not the crystal survives to each temperature, and leave out anharmonicity and thermal expansion.", "The sums also lack the part of the 4f electrons that are held in the core.", "An instability between the calculated wavevectors could be missed, as could a weak one to a uniform strain.", "The Debye temperature is that of a Debye spectrum with the same mean frequency, and can lie far from the usual one, which rests on the sound waves.", "The dispersion's lines are in the reciprocal axes of the conventional cell, and run from Γ up to the wave that doubles the primitive cell. A point with * is interpolated, which is least sure for the lowest branches, and can make a real mode imaginary. At ζ = 0 the longitudinal modes have their shift for that direction.", "Our tests of these vibrations against measurement had no crystal with a partly filled 4f shell in the core.", "The remaining notes are on the crystal's structure and ground state.", "Tb is calculated as trivalent, with its 4f electrons held in the core, so their moment and levels are left out. Its PAW file is pslibrary's, regenerated with an added f projector that was set by agreement with VASP.", "Tb's filled 4f level can really lie above the anions' bands, and narrow the gap greatly.", "The gap in r²SCAN is usually too narrow, unless a real 4f level lies inside it."], "structure": {"cell": {"a": 6.547, "c": 5.864}, "sites": [["Ba", "2a", 0, 0, 0], ["Tb", "4h", 0.1729, 0.6729, 0.5], ["Pd", "2d", 0, 0.5, 0], ["O", "2b", 0, 0, 0.5], ["O", "8k", 0.3592, 0.8592, 0.2577]], "relaxed_in": "r²SCAN", "starting_structure": "a measured one from the Crystallography Open Database"}, "values": {"has_imaginary_modes": false, "highest_frequency_cm-1": 712, "optical_frequencies_at_gamma_cm-1": [75, 88, 93, 93, 93, 100, 100, 113, 115, 115, 135, 135, 140, 147, 147, 154, 158, 165, 165, 172, 192, 192, 206, 227, 229, 229, 237, 244, 259, 259, 288, 305, 324, 324, 344, 344, 368, 368, 370, 392, 400, 439, 439, 591, 602, 618, 618, 666, 666, 701, 712], "frequencies_at_zone_boundary_cm-1": {"X": [64, 64, 67, 67, 101, 101, 101, 101, 103, 103, 115, 115, 125, 125, 128, 128, 147, 147, 149, 149, 167, 167, 189, 189, 203, 203, 203, 203, 226, 226, 251, 251, 297, 297, 342, 342, 344, 344, 368, 368, 370, 370, 416, 416, 436, 436, 596, 596, 618, 618, 681, 681, 709, 709], "Z": [70, 70, 72, 72, 74, 75, 91, 91, 106, 113, 118, 120, 120, 137, 144, 144, 153, 153, 156, 173, 173, 174, 179, 179, 186, 203, 217, 230, 236, 236, 268, 276, 276, 296, 300, 300, 300, 338, 347, 347, 389, 395, 423, 423, 441, 441, 595, 595, 649, 669, 669, 671, 698, 709], "M": [72, 72, 82, 82, 91, 91, 99, 99, 115, 115, 116, 116, 117, 117, 132, 132, 133, 133, 152, 152, 172, 172, 175, 175, 186, 186, 190, 190, 194, 194, 276, 276, 323, 323, 335, 335, 360, 360, 367, 367, 369, 369, 382, 382, 466, 466, 597, 597, 617, 617, 666, 666, 712, 712], "A": [76, 76, 89, 89, 93, 93, 98, 98, 110, 110, 110, 110, 132, 132, 162, 162, 165, 165, 167, 167, 174, 174, 191, 191, 214, 214, 219, 219, 226, 226, 231, 231, 295, 295, 312, 312, 330, 330, 374, 374, 380, 380, 389, 389, 427, 427, 595, 595, 667, 667, 676, 676, 677, 677], "R": [80, 80, 81, 81, 87, 87, 90, 90, 119, 119, 121, 121, 124, 124, 140, 140, 146, 146, 171, 171, 186, 186, 189, 189, 214, 214, 219, 219, 226, 226, 270, 270, 272, 272, 295, 295, 328, 328, 381, 381, 388, 388, 400, 400, 428, 428, 596, 596, 660, 660, 680, 680, 683, 683]}, "dispersion_cm-1": {"(ζ, 0, 0)": {"ζ = 0": [0, 0, 0, 75, 88, 93, 93, 94, 100, 100, 113, 115, 115, 135, 140, 146, 147, 154, 158, 159, 165, 165, 172, 192, 201, 206, 227, 229, 237, 244, 259, 259, 288, 299, 305, 324, 325, 344, 368, 368, 370, 392, 400, 426, 439, 445, 591, 602, 617, 617, 666, 701, 702, 712], "ζ = 1/4*": [35, 38, 61, 77, 82, 95, 95, 99, 102, 108, 108, 115, 116, 135, 135, 139, 147, 147, 155, 158, 168, 170, 181, 181, 198, 202, 217, 228, 229, 234, 248, 256, 298, 299, 312, 332, 335, 357, 363, 369, 369, 383, 402, 425, 438, 441, 593, 600, 618, 618, 670, 693, 706, 711], "ζ = 1/2": [64, 64, 67, 67, 101, 101, 101, 101, 103, 103, 115, 115, 125, 125, 128, 128, 147, 147, 149, 149, 167, 167, 189, 189, 203, 203, 203, 203, 226, 226, 251, 251, 297, 297, 342, 342, 344, 344, 368, 368, 370, 370, 416, 416, 436, 436, 596, 596, 618, 618, 681, 681, 709, 709]}, "(ζ, ζ, 0)": {"ζ = 0": [0, 0, 0, 75, 88, 93, 93, 94, 100, 100, 113, 115, 115, 135, 140, 146, 147, 154, 158, 159, 165, 165, 172, 192, 201, 206, 227, 229, 237, 244, 259, 259, 288, 299, 305, 324, 325, 344, 368, 368, 370, 392, 400, 426, 439, 445, 591, 602, 617, 617, 666, 701, 702, 712], "ζ = 1/4*": [44, 48, 79, 79, 85, 96, 98, 102, 105, 108, 114, 115, 117, 127, 131, 134, 146, 150, 151, 155, 170, 174, 179, 180, 191, 196, 199, 212, 216, 219, 251, 269, 306, 311, 319, 343, 343, 356, 368, 369, 370, 376, 383, 418, 447, 454, 594, 599, 617, 618, 666, 685, 709, 712], "ζ = 1/2": [72, 72, 82, 82, 91, 91, 99, 99, 115, 115, 116, 116, 117, 117, 132, 132, 133, 133, 152, 152, 172, 172, 175, 175, 186, 186, 190, 190, 194, 194, 276, 276, 323, 323, 335, 335, 360, 360, 367, 367, 369, 369, 382, 382, 466, 466, 597, 597, 617, 617, 666, 666, 712, 712]}, "(0, 0, ζ)": {"ζ = 0": [0, 0, 0, 75, 88, 93, 93, 100, 100, 113, 115, 115, 121, 135, 135, 140, 147, 147, 154, 158, 165, 165, 172, 192, 192, 218, 227, 229, 229, 237, 244, 259, 259, 305, 320, 324, 324, 344, 344, 368, 370, 392, 400, 417, 439, 439, 591, 617, 617, 666, 666, 701, 707, 712], "ζ = 1/4*": [40, 40, 75, 78, 81, 87, 87, 97, 97, 116, 118, 118, 123, 124, 138, 138, 150, 150, 155, 169, 172, 172, 181, 195, 195, 211, 211, 215, 220, 226, 261, 281, 281, 300, 310, 310, 310, 345, 345, 352, 383, 391, 414, 420, 440, 440, 605, 605, 612, 669, 669, 699, 699, 708], "ζ = 1/2": [70, 70, 72, 72, 74, 75, 91, 91, 106, 113, 118, 120, 120, 137, 144, 144, 153, 153, 156, 173, 173, 174, 179, 179, 186, 203, 217, 230, 236, 236, 268, 276, 276, 296, 300, 300, 300, 338, 347, 347, 389, 395, 423, 423, 441, 441, 595, 595, 649, 669, 669, 671, 698, 709]}}, "density_of_states": {"bin_width_cm-1": 40, "percent_of_modes": [0, 6, 16, 13, 11, 9, 5, 5, 6, 8, 5, 1, 0, 0, 2, 4, 4, 5]}, "mean_frequency_cm-1": 279, "mean_frequency_by_element_cm-1": {"Ba": 100, "Tb": 139, "Pd": 215, "O": 384}, "debye_temperature_of_the_mean_frequency_K": 535, "widest_gap_cm-1": 125, "branch_groups": [{"branches": 46, "range_cm-1": [0, 466], "kinetic_energy_percent": {"O": 49, "Tb": 26, "Ba": 13, "Pd": 12}}, {"branches": 8, "range_cm-1": [591, 712], "kinetic_energy_percent": {"O": 94}}], "zero_point_energy_meV_per_atom": 51.9, "vibrational_free_energy_meV_per_atom": {"50 K": 52, "100 K": 49, "200 K": 36, "298 K": 14, "600 K": -93, "1000 K": -292}, "vibrational_entropy_J_per_K_mol_atoms": {"50 K": 2.2, "100 K": 7.6, "200 K": 17.8, "298 K": 25.5, "600 K": 41.3, "1000 K": 53.6}, "isochoric_heat_capacity_J_per_K_mol_atoms": {"50 K": 4.8, "100 K": 11.2, "200 K": 17.9, "298 K": 20.8, "600 K": 23.7, "1000 K": 24.5}, "isochoric_specific_heat_at_298_K_J_per_g_K": 0.292, "mean_on_site_force_constant_N_per_m": {"Ba": 92, "Tb": 220, "Pd": 402, "O": 169}, "rms_displacement_along_one_axis_at_298_K_Å": {"Ba": 0.083, "Tb": 0.064, "Pd": 0.059, "O": 0.089}, "rms_displacement_along_one_axis_at_0_K_Å": {"Ba": 0.037, "Tb": 0.03, "Pd": 0.031, "O": 0.06}, "rms_displacement_by_axis_at_298_K_Å": {"Ba": {"c": 0.09, "perpendicular to c": 0.08}, "Tb": {"c": 0.066, "perpendicular to c": 0.063}, "Pd": {"c": 0.051, "perpendicular to c": 0.062}, "O": {"c": 0.084, "perpendicular to c": 0.091}}}, "ground_state": {"method": "r²SCAN", "program": "our DFT code", "energy_above_hull_meV_per_atom": 0, "magnetic_order_without_4f_moments": "none"}, "notes_on_the_results": {"notes": ["The optical frequencies at Γ are without the shift of the longitudinal modes, which takes none above the highest.", "The zone's boundary is listed only where a wave doubles the cell. The softest mode there has 46% of its kinetic energy on Ba and 40% on Tb, and moves the atoms mostly along c. Ba moves furthest."]}, "run_times": {"this_property": ["Our DFT code, r²SCAN single point, 13 runs (18 atoms, 64 k-points): 23 to 40 s each on 4 vCPUs (AMD EPYC), summing to 7.5 min.", "Our DFT code, r²SCAN single point, 30 runs (36 atoms, 32 k-points): 15 to 26 s each on 16 vCPUs (AMD EPYC), summing to 10 min.", "Our DFT code, r²SCAN DFPT permittivity and Born charges with their ground state (18 atoms, 54 k-points, 96-point k-mesh for the field's response in a reduced basis): 1.7 min on 16 vCPUs (AMD EPYC).", "phonopy, phonon spectrum and thermal properties from given force constants (18 atoms): 3 s on 4 vCPUs (AMD EPYC).", "phonopy, phonon density of states from given force constants (18 atoms): 2 s on 4 vCPUs (AMD EPYC).", "phonopy, phonon dispersion from given force constants (18 atoms): 2 s on 4 vCPUs (AMD EPYC).", "Together these used 3.7 vCPU-hours."]}}